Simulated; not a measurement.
{"title": "Selective deposition: Mo(CO)₆ [hexacarbonylmolybdenum] on a layer of the inhibitor Hthd [2,2,6,6-tetramethyl-3,5-heptanedione (enol)] on amorphous Si₃N₄ with 4.3 NH₂ and 4.3 NH per nm²", "layer": {"each_molecule_binds_by": "Hthd + NH₂* → C₁₁H₁₉O₂* + NH₃", "molecules_in_the_full_cell": 2, "molecules_per_nm2": 1.7, "note": "The layer is taken as given here, whether or not it would form and last at a process's temperature."}, "notation": "A star marks what is bound to the surface, and an inhibitor's group is written as its formula in square brackets.", "series": [{"series": "Selective deposition: Mo(CO)₆ [hexacarbonylmolybdenum] on a layer of Hthd [2,2,6,6-tetramethyl-3,5-heptanedione (enol)] on each surface", "what_changes": "the surface"}, {"series": "Selective deposition: each precursor on a layer of Hthd [2,2,6,6-tetramethyl-3,5-heptanedione (enol)] on amorphous Si₃N₄ with 4.3 NH₂ and 4.3 NH per nm²", "what_changes": "the precursor"}, {"series": "Selective deposition: Mo(CO)₆ [hexacarbonylmolybdenum] on a layer of each inhibitor on amorphous Si₃N₄ with 4.3 NH₂ and 4.3 NH per nm²", "what_changes": "the inhibitor"}], "method": {"slab": "The slab was cut from a glass that learned NEP potentials quenched from the melt, and that r²SCAN+rVV10 relaxed to zero stress. Its lower part is held, and the cut bonds there are capped with H. The learned PET-MAD-S 1.6 annealed both the glass and the slab's top, and r²SCAN+rVV10 then chose among several forms. Learned potentials proposed the layer's packing. For this record DFT relaxed all but the 39 held atoms of the slab's 163 (Si₃₁C₂₂H₆₂N₄₄O₄), in a periodic cell of 10.73 by 10.87 Å at 87° (1.16 nm²) that is 32.5 Å high. Those atoms and that height are the full layer's.", "dft": "Plane-wave PAW DFT, with a cutoff of 540 eV (around which the plane waves fade out), the Γ point alone, Gaussian smearing of 0.01 eV and a dipole correction. Each gas is one molecule in a box, at the same cutoff. Structures were converged on r²SCAN+rVV10's own forces, to 0.05 eV/Å, or at worst 0.1, unless a doubt says otherwise, by our optimiser, in which a learned potential only chooses the next point. Each energy is then a single point with a search for lower electronic states, magnetic ones included. The values in HSE06-D3(BJ), optB88-vdW, rev-vdW-DF2 and ωB97M-V are such single points on r²SCAN+rVV10's structures, and not those methods' own minima or saddles.", "search": "The structures were proposed by the potential PET-MAD (PET-MAD-S 1.6, learned from r²SCAN without spin), with D3(BJ) added. For binding, the whole precursor was dropped on the layer from up to 32 starts, and the lowest were briefly annealed with the layer. A reaction's own start counts as bound too, unless the potential's way in to it has a hump that would hinder it. A lower start behind such a hump is noted, or listed as a reaction if it binds by over 1.8 eV. Each search's energies count from the lowest, in DFT, of a few forms of the layer alone, among them any lower one that it had itself made. These reactions were searched, unless a note says otherwise: the sort that is fastest on the clean face and up to two others, at the roomiest places that the layer leaves, and the likeliest of a few sorts of attack on the inhibitor. For each, the precursor was lowered into the layer from up to 32 starts, held with its bonds half made, and annealed. The lowest structures were climbed to saddles, or scanned along those bonds. Where the top was low, the precursor was also drawn back out by stages, to look for a higher point on its way in. DFT then converged the best path's top and its products, but didn't follow the path between them. A saddle has a negative curvature in DFT along the reacting bonds, and may have soft unstable motions besides. Where none was reached, the top is a structure that springs held, without the springs' energy, which can lie above or below the true saddle. Where the way in has a top too, the values are for the one whose free energy at 500 K is estimated to be higher, and each rate takes whichever is higher by its own method and temperature. One search or more was repeated with springs that keep the face's reacting atoms or the attacked inhibitor in place, as its first path had strayed. That can also bar a real path, such as one that pulls an atom out of the face. A second learned potential also annealed some of the best structures, and its structure is used where DFT found that clearly lower. A lower pose or path, or another reaction altogether, may exist.", "states": "All of these are r²SCAN+rVV10's, unless a key names another method. An atom's number is its place in the cell, and a bonded neighbour is any atom within about 1.3 times the sum of the covalent radii, which at a saddle can be a mere contact. Energies count from the surface before the step, with any arriving gas far away. A slab's gap and edges are those of the whole thin slab at its k-points, surface states and underside included, so they aren't the material's own. The dipole is the whole cell's, and is positive where its positive end is on top. The room above a site is the mean distance to the inhibitors' nearest heavy atom from points 1.5, 3 and 4.5 Å above it, each counted up to 6 Å. Positions are those of the precursor and the atoms that hold it, with the vacuum along +z.", "rates": "Rates are by transition-state theory, from each named method's energies on r²SCAN+rVV10's structures, with a value for each temperature. The spread is the range of the methods' logarithms. rev-vdW-DF2 and optB88-vdW are close kin, so their agreement shows little. Gases are ideal, with their translation, rigid rotation, symmetry number and spin. Calculated vibrations are r²SCAN+rVV10's harmonic ones, of the whole molecule and of the surface's light atoms that it engages. A small imaginary one counts as real, and any under 50 cm⁻¹ is raised to that. Estimated vibrations come from a rule of ours, which turns a gas's rigid motions into soft vibrations and is fitted to calculated ones, so their prefactors are only typical ones. On 919 calculated states, most of them outside that fit, it misses the free energy's thermal part by 12% on average (about 13-fold in a rate at 280 °C), and by far more with bulky ligands, so it's shifted to match a like calculated state where there is one. For a bulky precursor that is bonded or reacting on an insulator's layer, that shift instead comes from fits of ours to how tightly its structure is held, made on about 4,000 calculated states. With each face left out in turn, they miss those states' thermal part by 5% on average (about threefold in a rate at 250 °C). They're less sure in the most crowded states, and at a top that is no saddle. Every site is taken to cover 0.2 nm², to match the calculated one, to ignore its neighbours and to trap each molecule that strikes it while it's empty. Desorption follows from that by detailed balance. “At once” marks a constant over kT/h, about 10¹³ s⁻¹, where this theory fails and no spread is given. A reaction's rate is how fast an unreacted site is converted for good, if that were its only reaction. A product can fall back until its by-product leaves, or until a further step uses it up, which is assumed to take a second. Only the time that a site spends unreacted is counted, so a rate can exceed that step's. The rate includes the wait for a molecule, so it can't exceed the collisions, and methods that all reach that limit may still differ on the barrier. Tunnelling, other conformers and a weakly bound molecule's free gliding are left out, so the spread isn't the whole error. These are single steps on an ideal face, and not rates of growth."}, "known_errors": ["This method's transition states missed our check against measurements: r²SCAN+rVV10 put 18 of 19, mostly of small molecules on silicon and metals, lower against the gas than experiments do, and was off by 0.38 eV on average (76% of their mean size, or 3.7 decades in a rate at 250 °C), and rev-vdW-DF2 by 0.30 eV (59%). A second check judged r²SCAN+rVV10's mean errors by pass marks that we fixed beforehand. Its measurements are mostly of small molecules, and its desorptions mostly of weakly bound ones, near 200 K. The 55 free-energy barriers to desorption from metals were 22% off, mostly too high, which passes, but is no better than guessing one value for all (rev-vdW-DF2 was 30% off, mostly too low, and misses). Without Au and Ag r²SCAN+rVV10's error is 32%, which would miss. The 31 on bare oxides and graphite were 18% off, which passes (rev-vdW-DF2 was 29% off, and misses). The 20 prefactors of desorption were 1.5 decades off, mostly too high, which only just passes, but is no better than guessing one value for all. The 16 free-energy barriers to a first reaction on metals were 26% off, mostly too low, which misses (rev-vdW-DF2 was 26% off, mostly too low, and misses). The 14 free-energy barriers to a layer's decomposition on metals were 51% off, mostly too high, which misses, and is no better than guessing one value for all (rev-vdW-DF2 was 50% off, and misses). The worst was four times too high, in a perfect layer that left its fragments no free site, and 3 more layers gave no value. The 10 chances that a precursor reacts at a collision were 4.2 decades off, too high in 8, which misses, and is no better than guessing one value for all (rev-vdW-DF2 was 4.0 decades off, too high in 8, and misses). About half of those references are our estimates from the dose that saturates a face, whereas the calculation is for its best site. The 12 chances that H₂ or CH₄ reacts at a collision with a metal were 1.6 decades off, too high in 12, which passes (rev-vdW-DF2 was 1.0 decades off, too high in 10, and passes). The 43 full layers' densities were 27% off, which misses. On metals the outcome was right for 42 of 43 molecules that react on heating, and 18 of 27 that leave whole, which misses. Another 5 of its slowest cases hadn't ended. No rate was checked for a precursor of Mo, Ru or Hf, on a native oxide, or for any precursor on a layer.", "The layer is one packing in a small periodic cell, on an ideal slab, and a missing molecule repeats in every cell. A real layer has a range of gaps, and boundaries and dirt, and can spread aside to make room. A co-reactant can also change it, as by hydrolysing a silane's remaining ligands. So these numbers don't say whether a real film grows. No barrier in a layer has been checked against a measurement.", "Forty cases on layers were searched again, from another seed and with twice the effort. In r²SCAN+rVV10, 76 bound states moved by 0.06 eV on average (5% of the binding), and three were lower by 0.2 to 0.9 eV. 126 reactions' tops moved by 0.15 eV (13% of their mean distance from the gas's level): 12 were lower by 0.2 to 1.3 eV, and 14 higher by 0.2 to 1.0. So the fastest rate at 250 °C moved over a hundredfold on 17 of 75 faces. Both searches share their potentials and their rules for sites, and can miss the same path.", "Outside the rates, energies are electronic ones, extrapolated to no smearing, with no zero-point, thermal or entropy terms and no spin–orbit coupling. They hold for this slab and coverage, and the slab's size wasn't varied for this case.", "These are calculated steps on ideal slabs, and no forecast of whether or where a film grows, even where the methods agree. A rule that we built on such steps called 22 of 50 published cases of selective deposition rightly (44%), where always saying “no selectivity” gets 25.", "The Si₃N₄ slab isn't in its lowest form. The values here count from the slab as it was prepared, unless they say otherwise."], "doubts": ["This is one patch of 1.2 nm² of one glass, whose sites differ from each other and from other patches'. Its top has tetrahedra that share an edge, which may be unusually reactive."], "on_the_full_layer": {"the_layer_alone": {"room_above_the_roomiest_site_Å": 2.8, "gap_eV": {"r²SCAN+rVV10": 2.46, "HSE06-D3(BJ)": 3.51}, "band_edges_from_the_vacuum_eV": {"r²SCAN+rVV10": {"highest_filled": -4.31, "lowest_empty": -1.85}, "HSE06-D3(BJ)": {"highest_filled": -4.91, "lowest_empty": -1.4}}, "dipole_e_Å": 0.61}, "binding": {"value": {"quantity": "adsorption energy of the whole precursor, which is negative where it binds", "eV": {"r²SCAN+rVV10": -0.43, "HSE06-D3(BJ)": -0.45, "optB88-vdW": -0.59, "rev-vdW-DF2": -0.35, "ωB97M-V": -0.5}, "agreement": "The slab's 5 methods with dispersion agree on the sign, and span 0.24 eV, or 56% of r²SCAN+rVV10's value."}, "held_by": "no bond or hydrogen bond, going by distances", "shortest_distances_Å": {"its O to an inhibitor's H": 2.45}, "height_of_its_Mo_above_the_undisturbed_layer's_highest_heavy_atom_Å": 2.1, "bader_charge_of_the_bound_molecule_e": -0.03}, "reactions": [{"sort": "loss of its CO to the gas", "equation": "Mo(CO)₆ → Mo(CO)₅* + CO"}, {"sort": "a reaction in which the face's Si–N bond parts", "equation": "Mo(CO)₆ → MoC₆O₆(NH₂)*, with what it took from the face in brackets"}, {"sort": "an attack at a lone pair of the inhibitor's O", "equation": "[C₁₁H₁₉O₂]* + Mo(CO)₆ → [C₁₁H₁₉O₂]Mo(CO)₅* + CO", "outcome": "DFT converged a saddle, which in the learned potential leads from the whole precursor to the products. On the way in between the inhibitors, the potential found no hump that lay above both its own top of the reaction and a level 1.1 eV under the gas.", "doubts": ["Its by-product was started where a simple model of dispersion holds it well, so it may bind more strongly elsewhere on the surface."], "values": [{"quantity": "energy of the saddle, from the layer and the gas apart", "eV": {"r²SCAN+rVV10": 1.57, "HSE06-D3(BJ)": 1.61, "optB88-vdW": 1.41, "rev-vdW-DF2": 1.66, "ωB97M-V": 1.48}, "agreement": "The slab's 5 methods with dispersion agree on the sign, and span 0.25 eV, or 16% of r²SCAN+rVV10's value."}, {"quantity": "barrier, from the bound precursor to the saddle", "eV": {"r²SCAN+rVV10": 2.0, "HSE06-D3(BJ)": 2.06, "optB88-vdW": 2.0, "rev-vdW-DF2": 2.01, "ωB97M-V": 1.98}, "agreement": "The slab's 5 methods with dispersion span 0.08 eV, or 4% of r²SCAN+rVV10's value."}, {"quantity": "reaction energy with all the products on the surface, from the layer and the gas apart", "eV": {"r²SCAN+rVV10": 1.04, "HSE06-D3(BJ)": 1.05, "optB88-vdW": 0.88, "rev-vdW-DF2": 1.13, "ωB97M-V": 0.92}, "agreement": "The slab's 5 methods with dispersion agree on the sign, and span 0.25 eV, or 24% of r²SCAN+rVV10's value."}, {"quantity": "reaction energy with its last product in the gas, from the layer and the gas apart", "eV": {"r²SCAN+rVV10": 1.2, "HSE06-D3(BJ)": 1.21, "optB88-vdW": 1.09, "rev-vdW-DF2": 1.28, "ωB97M-V": 1.08}, "agreement": "The slab's 5 methods with dispersion agree on the sign, and span 0.20 eV, or 17% of r²SCAN+rVV10's value."}], "states": [{"state": "the reaction's top", "energy_eV": 1.57, "lengths_Å": {"Mo164–O105": 2.73, "Mo164–C165": 2.78}, "height_of_its_Mo_above_the_undisturbed_layer's_highest_heavy_atom_Å": 2.2, "bonded_neighbours_Å": {"O105": "C104 1.24", "Mo164": "C175 1.94, C171 2.04, C167 2.05, C173 2.05, C169 2.05", "C165": "O166 1.13"}, "bader_charges_e": {"O105": -1.21, "Mo164": 1.46, "C165": 1.15}, "gap_eV": {"r²SCAN+rVV10": 2.26, "HSE06-D3(BJ)": 2.98}, "dipole_e_Å": -0.62}, {"state": "the products on the surface", "energy_eV": 1.04, "lengths_Å": {"Mo164–O105": 2.23, "Mo164–C165": 6.51}, "height_of_its_Mo_above_the_undisturbed_layer's_highest_heavy_atom_Å": 1.9, "bonded_neighbours_Å": {"O105": "C104 1.25, Mo164 2.23", "Mo164": "C175 1.97, C171 2.03, C167 2.04, C173 2.05, C169 2.06, O105 2.23", "C165": "O166 1.13"}, "bader_charges_e": {"O105": -1.23, "Mo164": 1.5, "C165": 1.21}, "gap_eV": {"r²SCAN+rVV10": 2.11, "HSE06-D3(BJ)": 2.84}, "dipole_e_Å": -0.78}, {"state": "the surface without what leaves", "energy_eV": 1.2, "lengths_Å": {"Mo164–O105": 2.23}, "height_of_its_Mo_above_the_undisturbed_layer's_highest_heavy_atom_Å": 1.8, "bonded_neighbours_Å": {"O105": "C104 1.25, Mo164 2.23", "Mo164": "C175 1.96, C171 2.03, C173 2.04, C167 2.05, C169 2.05, O105 2.23"}, "bader_charges_e": {"O105": -1.24, "Mo164": 1.5}, "gap_eV": {"r²SCAN+rVV10": 2.07, "HSE06-D3(BJ)": 2.81}, "dipole_e_Å": -0.77}], "positions_Å": {"the reaction's top": "C104 -1.25 1.42 17.33; O105 -1.77 2.09 18.23; Mo164 -1.65 2.73 20.88; C165 -3.74 3.50 19.22; O166 -4.86 3.34 19.12; C167 -0.61 1.01 20.50; O168 0.04 0.07 20.38; C169 -3.29 1.59 21.37; O170 -4.16 0.93 21.69; C171 0.06 3.77 20.51; O172 1.06 4.33 20.39; C173 -2.50 4.47 21.56; O174 -2.91 5.42 22.04; C175 -1.07 2.53 22.71; O176 -0.72 2.41 23.81"}}], "rates": {"celsius": [150, 250, 350], "gas_pressure_Pa": 10, "log10_collisions_with_a_site_per_second": [4.2, 4.2, 4.1], "the_whole_molecule": {"vibrations": "estimated", "entropy_of_adsorption_J_per_mol_K_at_250_C_and_1_bar": -162, "desorption": {"log10_rate_constant_per_second": {"r²SCAN+rVV10": [12.7, "at once", "at once"], "rev-vdW-DF2": ["at once", "at once", "at once"], "optB88-vdW": [10.7, 11.8, 12.5], "HSE06-D3(BJ)": [12.4, "at once", "at once"], "ωB97M-V": [11.8, 12.7, "at once"]}}, "log10_share_of_sites_taken_if_it_did_not_react": {"r²SCAN+rVV10": [-8.5, -9.2, -9.8], "rev-vdW-DF2": [-9.4, -10.0, -10.4], "optB88-vdW": [-6.5, -7.6, -8.4], "HSE06-D3(BJ)": [-8.2, -9.0, -9.6], "ωB97M-V": [-7.6, -8.5, -9.2], "spread": [2.9, 2.4, 2.0]}}, "reactions": [{"equation": "Mo(CO)₆ → Mo(CO)₅* + CO"}, {"equation": "Mo(CO)₆ → MoC₆O₆(NH₂)*, with what it took from the face in brackets"}, {"equation": "[C₁₁H₁₉O₂]* + Mo(CO)₆ → [C₁₁H₁₉O₂]Mo(CO)₅* + CO, where the inhibitor's group is in square brackets", "vibrations": "estimated", "over_its_transition_state_from_the_bound_molecule": {"log10_prefactor_per_second_at_250_C": 12.7, "arrhenius_activation_energy_eV_at_250_C": {"r²SCAN+rVV10": 1.98, "rev-vdW-DF2": 1.99, "optB88-vdW": 1.99, "HSE06-D3(BJ)": 2.04, "ωB97M-V": 1.96}, "log10_rate_constant_per_second": {"r²SCAN+rVV10": [-10.9, -6.4, -3.4], "rev-vdW-DF2": [-11.0, -6.5, -3.4], "optB88-vdW": [-11.0, -6.5, -3.4], "HSE06-D3(BJ)": [-11.6, -7.0, -3.8], "ωB97M-V": [-10.7, -6.2, -3.2], "spread": [0.9, 0.8, 0.6]}}, "log10_reverse_rate_constant_per_second": {"r²SCAN+rVV10": [5.9, 7.1, 7.9], "rev-vdW-DF2": [5.9, 7.1, 7.9], "optB88-vdW": [5.9, 7.1, 7.9], "HSE06-D3(BJ)": [5.6, 6.8, 7.7], "ωB97M-V": [5.5, 6.8, 7.7], "spread": [0.4, 0.3, 0.2]}, "desorption_of_its_by_product": "at once", "log10_chance_that_a_colliding_molecule_reacts_before_it_leaves": {"r²SCAN+rVV10": [-23.6, -19.8, -17.2], "rev-vdW-DF2": [-24.6, -20.7, -17.9], "optB88-vdW": [-21.6, -18.2, -15.9], "HSE06-D3(BJ)": [-24.0, -20.1, -17.5], "ωB97M-V": [-22.5, -18.9, -16.5], "spread": [3.0, 2.5, 2.0]}, "log10_rate_per_site_per_second_if_it_were_the_only_reaction": {"r²SCAN+rVV10": [-19.4, -15.7, -13.1], "rev-vdW-DF2": [-20.4, -16.5, -13.8], "optB88-vdW": [-17.4, -14.1, -11.8], "HSE06-D3(BJ)": [-19.8, -16.0, -13.4], "ωB97M-V": [-18.3, -14.8, -12.4], "spread": [3.0, 2.4, 2.0]}}]}}, "on_the_layer_with_one_molecule_missing": {"the_layer_alone": {"room_above_the_roomiest_site_Å": 4.8, "gap_eV": {"r²SCAN+rVV10": 2.69, "HSE06-D3(BJ)": 3.73}, "band_edges_from_the_vacuum_eV": {"r²SCAN+rVV10": {"highest_filled": -4.55, "lowest_empty": -1.87}, "HSE06-D3(BJ)": {"highest_filled": -5.18, "lowest_empty": -1.44}}, "dipole_e_Å": 0.47}, "binding": {"value": {"quantity": "adsorption energy of the whole precursor, which is negative where it binds", "eV": {"r²SCAN+rVV10": -0.66, "HSE06-D3(BJ)": -0.75, "optB88-vdW": -0.84, "rev-vdW-DF2": -0.51, "ωB97M-V": -0.74}, "agreement": "The slab's 5 methods with dispersion agree on the sign, and span 0.33 eV, or 50% of r²SCAN+rVV10's value."}, "held_by": "hydrogen bonding of its O to the face's H", "shortest_distances_Å": {"its O to the face's H": 2.24}, "height_of_its_Mo_above_the_undisturbed_layer's_highest_heavy_atom_Å": -0.9, "bader_charge_of_the_bound_molecule_e": -0.04, "notes_on_the_results": {"doubts": ["The search met a form of the layer that lies 0.19 eV below the one that it was given, and its energies count from that."]}}, "reactions": [{"sort": "loss of its CO to the gas", "equation": "Mo(CO)₆ → Mo(CO)₅* + CO", "outcome": "DFT converged a saddle, which in the learned potential leads from the whole precursor to the products. On the way in between the inhibitors, the potential found no hump that lay above both its own top of the reaction and a level 1.1 eV under the gas.", "values": [{"quantity": "energy of the saddle, from the layer and the gas apart", "eV": {"r²SCAN+rVV10": 0.57, "HSE06-D3(BJ)": 0.48, "optB88-vdW": 0.36, "rev-vdW-DF2": 0.76, "ωB97M-V": 0.45}, "agreement": "The slab's 5 methods with dispersion agree on the sign, and span 0.40 eV, or 70% of r²SCAN+rVV10's value."}, {"quantity": "barrier, from the bound precursor to the saddle", "eV": {"r²SCAN+rVV10": 1.23, "HSE06-D3(BJ)": 1.23, "optB88-vdW": 1.21, "rev-vdW-DF2": 1.27, "ωB97M-V": 1.2}, "agreement": "The slab's 5 methods with dispersion span 0.07 eV, or 6% of r²SCAN+rVV10's value."}, {"quantity": "that top less the same reaction's on the clean face, each from its own reactants apart, in its own cell and at its own best site, which needn't be the same one", "eV": {"r²SCAN+rVV10": 0.03, "HSE06-D3(BJ)": -0.01, "optB88-vdW": -0.07, "rev-vdW-DF2": 0.1, "ωB97M-V": -0.12}, "agreement": "The slab's 5 methods with dispersion disagree on the sign, and span 0.22 eV."}, {"quantity": "reaction energy with all the products on the surface, from the layer and the gas apart", "eV": {"r²SCAN+rVV10": 0.25, "HSE06-D3(BJ)": 0.08, "optB88-vdW": 0.06, "rev-vdW-DF2": 0.43, "ωB97M-V": 0.08}, "agreement": "The slab's 5 methods with dispersion agree on the sign, and span 0.37 eV, or 148% of r²SCAN+rVV10's value."}, {"quantity": "reaction energy with its last product in the gas, from the layer and the gas apart", "eV": {"r²SCAN+rVV10": 0.37, "HSE06-D3(BJ)": 0.21, "optB88-vdW": 0.22, "rev-vdW-DF2": 0.53, "ωB97M-V": 0.2}, "agreement": "The slab's 5 methods with dispersion agree on the sign, and span 0.33 eV, or 89% of r²SCAN+rVV10's value."}], "states": [{"state": "the reaction's top", "energy_eV": 0.57, "lengths_Å": {"Mo135–N100": 2.92, "Mo135–C136": 2.92}, "height_of_its_Mo_above_the_undisturbed_layer's_highest_heavy_atom_Å": -2.0, "bonded_neighbours_Å": {"N100": "H102 1.02, H101 1.02, Si64 1.75", "Mo135": "C146 1.93, C140 2.04, C142 2.05, C144 2.05, C138 2.05", "C136": "O137 1.13"}, "bader_charges_e": {"N100": -1.56, "Mo135": 1.43, "C136": 1.13}, "gap_eV": {"r²SCAN+rVV10": 2.03, "HSE06-D3(BJ)": 3.02}, "dipole_e_Å": -0.03}, {"state": "the products on the surface", "energy_eV": 0.25, "lengths_Å": {"Mo135–N100": 2.38, "Mo135–C136": 4.68}, "height_of_its_Mo_above_the_undisturbed_layer's_highest_heavy_atom_Å": -2.6, "bonded_neighbours_Å": {"N100": "H101 1.02, H102 1.02, Si64 1.79, Mo135 2.38", "Mo135": "C146 1.95, C140 2.02, C142 2.03, C138 2.04, C144 2.06, N100 2.38", "C136": "O137 1.13"}, "bader_charges_e": {"N100": -1.57, "Mo135": 1.46, "C136": 1.21}, "gap_eV": {"r²SCAN+rVV10": 2.73, "HSE06-D3(BJ)": 3.7}, "dipole_e_Å": -0.1}, {"state": "the surface without what leaves", "energy_eV": 0.37, "lengths_Å": {"Mo135–N100": 2.39}, "height_of_its_Mo_above_the_undisturbed_layer's_highest_heavy_atom_Å": -2.5, "bonded_neighbours_Å": {"N100": "H101 1.02, H102 1.02, Si64 1.79, Mo135 2.39", "Mo135": "C146 1.95, C140 2.02, C142 2.03, C138 2.04, C144 2.06, N100 2.39"}, "bader_charges_e": {"N100": -1.56, "Mo135": 1.46}, "gap_eV": {"r²SCAN+rVV10": 2.74, "HSE06-D3(BJ)": 3.71}, "dipole_e_Å": -0.12}], "positions_Å": {"the reaction's top": "Si64 7.92 7.50 12.56; N100 7.09 7.54 14.10; H101 7.76 7.82 14.81; H102 6.33 8.21 14.14; Mo135 6.17 6.11 16.48; C136 9.02 5.82 15.96; O137 9.83 5.29 16.55; C138 5.18 7.91 16.40; O139 4.51 8.84 16.41; C140 4.91 5.52 14.99; O141 4.13 5.24 14.21; C142 7.22 6.74 18.12; O143 7.66 7.03 19.14; C144 6.85 4.20 16.73; O145 7.11 3.11 16.97; C146 4.87 5.64 17.83; O147 4.12 5.39 18.67"}, "notes_on_the_results": {"doubts": ["The search met a form of the layer that lies 0.19 eV below the one that it was given, and its energies count from that."]}}, {"sort": "a reaction in which the face's Si–N bond parts", "equation": "Mo(CO)₆ → MoC₆O₆(NH₂)*, with what it took from the face in brackets", "outcome": "DFT converged a saddle, which in the learned potential leads from the whole precursor to the products. On the way in between the inhibitors, the potential found no hump that lay above both its own top of the reaction and a level 1.1 eV under the gas.", "values": [{"quantity": "energy of the saddle, from the layer and the gas apart", "eV": {"r²SCAN+rVV10": 0.96, "HSE06-D3(BJ)": 0.86, "optB88-vdW": 0.73, "rev-vdW-DF2": 0.97, "ωB97M-V": 1.1}, "agreement": "The slab's 5 methods with dispersion agree on the sign, and span 0.37 eV, or 39% of r²SCAN+rVV10's value."}, {"quantity": "barrier, from the bound precursor to the saddle", "eV": {"r²SCAN+rVV10": 1.62, "HSE06-D3(BJ)": 1.61, "optB88-vdW": 1.57, "rev-vdW-DF2": 1.49, "ωB97M-V": 1.84}, "agreement": "The slab's 5 methods with dispersion span 0.35 eV, or 22% of r²SCAN+rVV10's value."}, {"quantity": "that top less the same reaction's on the clean face, each from its own reactants apart, in its own cell and at its own best site, which needn't be the same one", "eV": {"r²SCAN+rVV10": -0.04, "HSE06-D3(BJ)": -0.02, "optB88-vdW": -0.18, "rev-vdW-DF2": -0.06, "ωB97M-V": -0.07}, "agreement": "The slab's 5 methods with dispersion agree on the sign, and span 0.16 eV, about a value near zero."}, {"quantity": "reaction energy with all the products on the surface, from the layer and the gas apart", "eV": {"r²SCAN+rVV10": -0.55, "HSE06-D3(BJ)": -0.62, "optB88-vdW": -0.65, "rev-vdW-DF2": -0.36, "ωB97M-V": -0.38}, "agreement": "The slab's 5 methods with dispersion agree on the sign, and span 0.29 eV, or 53% of r²SCAN+rVV10's value."}], "states": [{"state": "the reaction's top", "energy_eV": 0.96, "lengths_Å": {"O139–Si63": 2.21, "C138–N97": 1.49, "Si63–N97": 2.0}, "height_of_its_Mo_above_the_undisturbed_layer's_highest_heavy_atom_Å": -1.6, "bonded_neighbours_Å": {"Si63": "N66 1.74, N53 1.76, N45 1.79, N97 2.00, O139 2.21", "N97": "H99 1.02, H98 1.03, C138 1.49, Si63 2.00", "C138": "O139 1.24, N97 1.49, Mo135 2.18", "O139": "C138 1.24, Si63 2.21"}, "bader_charges_e": {"Si63": 3.13, "N97": -1.28, "C138": 0.92, "O139": -1.27}, "gap_eV": {"r²SCAN+rVV10": 2.73, "HSE06-D3(BJ)": 3.81}, "dipole_e_Å": -0.11}, {"state": "the products on the surface", "energy_eV": -0.55, "lengths_Å": {"O139–Si63": 1.71, "C138–N97": 1.32, "Si63–N97": 3.04}, "height_of_its_Mo_above_the_undisturbed_layer's_highest_heavy_atom_Å": -1.7, "bonded_neighbours_Å": {"Si63": "O139 1.71, N53 1.72, N66 1.74, N45 1.75", "N97": "H99 1.01, H98 1.01, C138 1.32", "C138": "O139 1.32, N97 1.32, Mo135 2.23", "O139": "C138 1.32, Si63 1.71"}, "bader_charges_e": {"Si63": 3.21, "N97": -1.28, "C138": 1.09, "O139": -1.43}, "gap_eV": {"r²SCAN+rVV10": 2.99, "HSE06-D3(BJ)": 3.89}, "dipole_e_Å": -0.24}], "notes_on_the_results": {"doubts": ["The search met a form of the layer that lies 0.19 eV below the one that it was given, and its energies count from that."]}}, {"sort": "an attack at a lone pair of the inhibitor's O", "equation": "[C₁₁H₁₉O₂]* + Mo(CO)₆ → [C₁₁H₁₉O₂]Mo(CO)₅* + CO", "outcome": "DFT converged a saddle, which in the learned potential leads from the whole precursor to the products. On the way in between the inhibitors, the potential found no hump that lay above both its own top of the reaction and a level 1.1 eV under the gas.", "values": [{"quantity": "energy of the saddle, from the layer and the gas apart", "eV": {"r²SCAN+rVV10": 1.01, "HSE06-D3(BJ)": 1.04, "optB88-vdW": 0.75, "rev-vdW-DF2": 1.1, "ωB97M-V": 0.98}, "agreement": "The slab's 5 methods with dispersion agree on the sign, and span 0.35 eV, or 35% of r²SCAN+rVV10's value."}, {"quantity": "barrier, from the bound precursor to the saddle", "eV": {"r²SCAN+rVV10": 1.67, "HSE06-D3(BJ)": 1.79, "optB88-vdW": 1.6, "rev-vdW-DF2": 1.62, "ωB97M-V": 1.72}, "agreement": "The slab's 5 methods with dispersion span 0.19 eV, or 11% of r²SCAN+rVV10's value."}, {"quantity": "reaction energy with all the products on the surface, from the layer and the gas apart", "eV": {"r²SCAN+rVV10": 0.42, "HSE06-D3(BJ)": 0.36, "optB88-vdW": 0.16, "rev-vdW-DF2": 0.53, "ωB97M-V": 0.27}, "agreement": "The slab's 5 methods with dispersion agree on the sign, and span 0.37 eV, or 88% of r²SCAN+rVV10's value."}, {"quantity": "reaction energy with its last product in the gas, from the layer and the gas apart", "eV": {"r²SCAN+rVV10": 0.73, "HSE06-D3(BJ)": 0.71, "optB88-vdW": 0.52, "rev-vdW-DF2": 0.81, "ωB97M-V": 0.59}, "agreement": "The slab's 5 methods with dispersion agree on the sign, and span 0.29 eV, or 40% of r²SCAN+rVV10's value."}], "states": [{"state": "the reaction's top", "energy_eV": 1.01, "lengths_Å": {"Mo135–O108": 2.69, "Mo135–C136": 2.78}, "height_of_its_Mo_above_the_undisturbed_layer's_highest_heavy_atom_Å": -0.6, "bonded_neighbours_Å": {"O108": "C107 1.24", "Mo135": "C146 1.93, C138 2.03, C140 2.04, C142 2.05, C144 2.06", "C136": "O137 1.14"}, "bader_charges_e": {"O108": -1.23, "Mo135": 1.48, "C136": 1.13}, "gap_eV": {"r²SCAN+rVV10": 2.07, "HSE06-D3(BJ)": 3.06}, "dipole_e_Å": -0.03}, {"state": "the products on the surface", "energy_eV": 0.42, "lengths_Å": {"Mo135–O108": 2.34, "Mo135–C136": 6.64}, "height_of_its_Mo_above_the_undisturbed_layer's_highest_heavy_atom_Å": -0.7, "bonded_neighbours_Å": {"O108": "C107 1.25, Mo135 2.34", "Mo135": "C146 1.95, C138 2.03, C140 2.04, C142 2.05, C144 2.05, O108 2.34", "C136": "O137 1.13"}, "bader_charges_e": {"O108": -1.25, "Mo135": 1.49, "C136": 1.2}, "gap_eV": {"r²SCAN+rVV10": 2.19, "HSE06-D3(BJ)": 3.16}, "dipole_e_Å": -0.17}, {"state": "the surface without what leaves", "energy_eV": 0.73, "lengths_Å": {"Mo135–O108": 2.34}, "height_of_its_Mo_above_the_undisturbed_layer's_highest_heavy_atom_Å": -0.8, "bonded_neighbours_Å": {"O108": "C107 1.25, Mo135 2.34", "Mo135": "C146 1.94, C138 2.02, C140 2.03, C144 2.06, C142 2.06, O108 2.34"}, "bader_charges_e": {"O108": -1.25, "Mo135": 1.49}, "gap_eV": {"r²SCAN+rVV10": 2.15, "HSE06-D3(BJ)": 3.16}, "dipole_e_Å": -0.13}], "notes_on_the_results": {"doubts": ["The search met a form of the layer that lies 0.19 eV below the one that it was given, and its energies count from that."]}}], "rates": {"celsius": [150, 250, 350], "gas_pressure_Pa": 10, "log10_collisions_with_a_site_per_second": [4.2, 4.2, 4.1], "the_whole_molecule": {"vibrations": "estimated", "entropy_of_adsorption_J_per_mol_K_at_250_C_and_1_bar": -162, "desorption": {"log10_prefactor_per_second_at_250_C": 16.4, "arrhenius_activation_energy_eV_at_250_C": {"r²SCAN+rVV10": 0.55, "rev-vdW-DF2": 0.4, "optB88-vdW": 0.73, "HSE06-D3(BJ)": 0.64, "ωB97M-V": 0.63}, "log10_rate_constant_per_second": {"r²SCAN+rVV10": [9.9, 11.2, 12.0], "rev-vdW-DF2": [11.6, 12.6, "at once"], "optB88-vdW": [7.7, 9.4, 10.5], "HSE06-D3(BJ)": [8.8, 10.3, 11.2], "ωB97M-V": [8.9, 10.4, 11.3], "spread": [3.9, 3.2, null]}}, "log10_share_of_sites_taken_if_it_did_not_react": {"r²SCAN+rVV10": [-5.7, -7.0, -7.9], "rev-vdW-DF2": [-7.4, -8.4, -9.1], "optB88-vdW": [-3.5, -5.2, -6.4], "HSE06-D3(BJ)": [-4.6, -6.1, -7.1], "ωB97M-V": [-4.7, -6.2, -7.2], "spread": [3.9, 3.2, 2.7]}}, "reactions": [{"equation": "Mo(CO)₆ → Mo(CO)₅* + CO", "vibrations": "calculated and estimated", "over_its_transition_state_from_the_bound_molecule": {"log10_prefactor_per_second_at_250_C": 12.2, "arrhenius_activation_energy_eV_at_250_C": {"r²SCAN+rVV10": 1.22, "rev-vdW-DF2": 1.26, "optB88-vdW": 1.19, "HSE06-D3(BJ)": 1.22, "ωB97M-V": 1.18}, "log10_rate_constant_per_second": {"r²SCAN+rVV10": [-2.4, 0.4, 2.3], "rev-vdW-DF2": [-2.9, 0.0, 2.0], "optB88-vdW": [-2.1, 0.7, 2.5], "HSE06-D3(BJ)": [-2.4, 0.4, 2.3], "ωB97M-V": [-1.9, 0.8, 2.6], "spread": [1.0, 0.8, 0.6]}}, "log10_reverse_rate_constant_per_second": {"r²SCAN+rVV10": [8.7, 9.4, 9.9], "rev-vdW-DF2": [8.5, 9.3, 9.8], "optB88-vdW": [8.9, 9.5, 10.0], "HSE06-D3(BJ)": [7.8, 8.6, 9.2], "ωB97M-V": [8.0, 8.8, 9.4], "spread": [1.1, 0.9, 0.8]}, "desorption_of_its_by_product": "at once", "log10_chance_that_a_colliding_molecule_reacts_before_it_leaves": {"r²SCAN+rVV10": [-12.2, -10.7, -9.7], "rev-vdW-DF2": [-14.5, -12.6, -11.2], "optB88-vdW": [-9.7, -8.7, -8.0], "HSE06-D3(BJ)": [-11.2, -9.9, -9.0], "ωB97M-V": [-10.8, -9.6, -8.7], "spread": [4.8, 3.9, 3.2]}, "log10_rate_per_site_per_second_if_it_were_the_only_reaction": {"r²SCAN+rVV10": [-8.0, -6.6, -5.6], "rev-vdW-DF2": [-10.3, -8.4, -7.1], "optB88-vdW": [-5.6, -4.6, -3.9], "HSE06-D3(BJ)": [-7.0, -5.7, -4.8], "ωB97M-V": [-6.6, -5.4, -4.6], "spread": [4.7, 3.8, 3.2]}}, {"equation": "Mo(CO)₆ → MoC₆O₆(NH₂)*, with what it took from the face in brackets", "note": "By r²SCAN+rVV10 at 350 °C its product mostly falls back, so its rate rests on the assumed further step, and would be higher if that is quicker.", "vibrations": "estimated", "over_its_transition_state_from_the_bound_molecule": {"log10_prefactor_per_second_at_250_C": 11.4, "log10_rate_constant_per_second": {"r²SCAN+rVV10": [-7.6, -4.0, -1.5], "rev-vdW-DF2": [-6.1, -2.7, -0.5], "optB88-vdW": [-7.1, -3.5, -1.1], "HSE06-D3(BJ)": [-7.5, -3.9, -1.4], "ωB97M-V": [-10.3, -6.1, -3.3], "spread": [4.2, 3.4, 2.8]}}, "log10_rate_per_site_per_second_if_it_were_the_only_reaction": {"r²SCAN+rVV10": [-13.3, -11.0, -10.4], "rev-vdW-DF2": [-13.5, -11.7, -11.9], "optB88-vdW": [-10.6, -9.0, -9.5], "HSE06-D3(BJ)": [-12.1, -10.0, -9.8], "ωB97M-V": [-15.0, -12.4, -11.7], "spread": [4.4, 3.4, 2.4]}}, {"equation": "[C₁₁H₁₉O₂]* + Mo(CO)₆ → [C₁₁H₁₉O₂]Mo(CO)₅* + CO, where the inhibitor's group is in square brackets", "vibrations": "estimated", "over_its_transition_state_from_the_bound_molecule": {"log10_prefactor_per_second_at_250_C": 12.2, "log10_rate_constant_per_second": {"r²SCAN+rVV10": [-7.4, -3.7, -1.1], "rev-vdW-DF2": [-6.9, -3.2, -0.8], "optB88-vdW": [-6.6, -3.0, -0.6], "HSE06-D3(BJ)": [-8.9, -4.9, -2.1], "ωB97M-V": [-8.1, -4.3, -1.6], "spread": [2.3, 1.9, 1.5]}}, "log10_rate_per_site_per_second_if_it_were_the_only_reaction": {"r²SCAN+rVV10": [-13.1, -10.7, -9.0], "rev-vdW-DF2": [-14.3, -11.6, -9.8], "optB88-vdW": [-10.1, -8.3, -7.0], "HSE06-D3(BJ)": [-13.5, -11.0, -9.3], "ωB97M-V": [-12.8, -10.5, -8.8], "spread": [4.2, 3.3, 2.8]}}]}}, "run_times": ["annealing of the layer with the learned potential PET-MAD and D3(BJ), 2 runs (134 to 163 atoms): 588 to 930 s each on 16 vCPUs (AMD EPYC).", "search for the precursor's poses on the layer with the learned potential PET-MAD and D3(BJ), 2 runs (147 to 176 atoms): 678 to 958 s each on 16 vCPUs (AMD EPYC, Intel Xeon).", "search for the precursor's reaction in the layer with the learned potential PET-MAD and D3(BJ), 7 runs (147 to 176 atoms): 2,336 to 3,761 s each on 16 vCPUs (AMD EPYC).", "r²SCAN+rVV10 relaxation of a molecule in the DFT code, with the learned potential PET-MAD choosing the steps, 2 runs (2 to 13 atoms): 14 to 85 s each on 8 vCPUs (AMD EPYC).", "r²SCAN+rVV10 single point of a molecule in the DFT code, with a search for lower electronic states, 2 runs (2 to 13 atoms): 18 to 46 s each on 8 vCPUs (AMD EPYC).", "r²SCAN+rVV10 relaxation, with the learned potential PET-MAD choosing the steps, 21 runs (134 to 176 atoms): 39 to 363 s each on 16 vCPUs (AMD EPYC, Intel Xeon).", "anneals by molecular dynamics, and relaxations with a learned potential, and not DFT, 7 runs (147 to 176 atoms): 105 to 213 s each on one shared H100.", "r²SCAN+rVV10 single point, with a search for lower electronic states, 18 runs (134 to 176 atoms): 83 to 314 s each on 16 vCPUs (AMD EPYC, Intel Xeon).", "r²SCAN+rVV10 held relaxation, with the learned potential PET-MAD choosing the steps, 2 runs (176 atoms): 54 to 149 s each on 16 vCPUs (AMD EPYC, Intel Xeon).", "r²SCAN+rVV10 search for a saddle in the DFT code, with the learned potential PET-MAD choosing the steps, 8 runs (147 to 176 atoms): 83 to 281 s each on 16 vCPUs (AMD EPYC, Intel Xeon).", "rev-vdW-DF2 single point, with a search for lower electronic states, 3 runs (134 to 176 atoms): 37 to 117 s each on 16 vCPUs (AMD EPYC, Intel Xeon).", "optB88-vdW single point, with a search for lower electronic states, 3 runs (134 to 176 atoms): 34 to 109 s each on 16 vCPUs (AMD EPYC, Intel Xeon).", "HSE06-D3(BJ) single point, with a search for lower electronic states, 3 runs (134 to 176 atoms): 209 to 434 s each on 16 vCPUs (AMD EPYC, Intel Xeon).", "ωB97M-V single point, with a search for lower electronic states, 3 runs (134 to 176 atoms): 563 to 1,276 s each on 16 vCPUs (AMD EPYC, Intel Xeon).", "rev-vdW-DF2 single point of a molecule in the DFT code, with a search for lower electronic states, 2 runs (2 to 13 atoms): 12 to 25 s each on 8 vCPUs (AMD EPYC).", "optB88-vdW single point of a molecule in the DFT code, with a search for lower electronic states, 2 runs (2 to 13 atoms): 10 to 25 s each on 8 vCPUs (AMD EPYC).", "HSE06-D3(BJ) single point of a molecule in the DFT code, with a search for lower electronic states (13 atoms): 9 s on one H200.", "ωB97M-V single point of a molecule in the DFT code, with a search for lower electronic states (13 atoms): 17 s on one H200.", "HSE06-D3(BJ) single point of a molecule in the DFT code, with a search for lower electronic states (2 atoms): 11 s on 8 vCPUs (AMD EPYC).", "ωB97M-V single point of a molecule in the DFT code, with a search for lower electronic states (2 atoms): 28 s on 8 vCPUs (AMD EPYC).", "rev-vdW-DF2 single points on 6 structures in the DFT code, with a search for lower electronic states (176 atoms): 623 s on 16 vCPUs (Intel Xeon).", "optB88-vdW single points on 6 structures in the DFT code, with a search for lower electronic states (176 atoms): 809 s on 16 vCPUs (Intel Xeon).", "HSE06-D3(BJ) single points on 6 structures in the DFT code, with a search for lower electronic states (176 atoms): 2,036 s on 16 vCPUs (Intel Xeon).", "ωB97M-V single points on 6 structures in the DFT code, with a search for lower electronic states (176 atoms): 7,342 s on 16 vCPUs (Intel Xeon).", "rev-vdW-DF2 single points on 9 structures in the DFT code, with a search for lower electronic states (147 atoms): 1,501 s on 16 vCPUs (Intel Xeon).", "optB88-vdW single points on 9 structures in the DFT code, with a search for lower electronic states (147 atoms): 816 s on 16 vCPUs (Intel Xeon).", "HSE06-D3(BJ) single points on 9 structures in the DFT code, with a search for lower electronic states (147 atoms): 3,496 s on 16 vCPUs (Intel Xeon).", "ωB97M-V single points on 9 structures in the DFT code, with a search for lower electronic states (147 atoms): 5,157 s on 16 vCPUs (AMD EPYC).", "r²SCAN+rVV10 force constants by finite differences in the DFT code, 2 runs (134 to 147 atoms): 59 to 1,868 s each on 16 vCPUs (AMD EPYC, Intel Xeon).", "r²SCAN+rVV10 force constants by finite differences in the DFT code (13 atoms): 432 s on 8 vCPUs (AMD EPYC)."]}